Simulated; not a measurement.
{"formula": "Nb2Rh5Pt5", "space_group": "C2/m", "property": "relaxed structure and formation energy", "method": {"name": "r²SCAN", "program": "dft", "known_error": "On alloys and other crystals with few anions or none in our tests, it missed measured formation enthalpies by 0.05 eV per atom and volumes by 1.5% on average. Its competing phases and elements may have used any of our builds. Put on one zero, their energies agreed within 0.13 meV per atom in nine of ten, but about one magnetic run in fifty ended in another state."}, "notes": ["A learned potential took the relaxation's first steps, and DFT finished it. No distortion of lower symmetry was looked for, except any that an order of spins or orbitals brings, so the crystal may be unstable against one.", "The values with spin–orbit coupling rest on a further run, with no atom moved. All the others leave it out.", "The hull is built from a list of measured and predicted phases of these elements, in the same method. Most of those were relaxed by a learned potential and then loosely by DFT, which in a few left the potential's cell as it was.", "In our tests the cohesive energies of 22 transition metals missed by 0.4 eV per atom on average, and a compound carries its elements' errors in proportion.", "The states at the Fermi level are averaged over about 0.1 eV.", "A label such as Rh1 counts that element's sites, in the structure's order.", "The formation energy is relative to bcc Nb, fcc Rh and fcc Pt.", "Our list of phases has no other structure of this formula, so none was compared."], "values": {"formation_energy_eV_per_atom": -0.484, "energy_above_hull_meV_per_atom": 5, "cohesive_energy_eV_per_atom": 6.19, "band_gap_eV": 0.0, "states_at_fermi_level_per_eV_per_atom": 0.85, "unenhanced_sommerfeld_coefficient_mJ_per_K2_per_mol_of_atoms": 2.0, "density_g_per_cm3": 15.58, "volume_Å3_per_atom": 14.88, "magnetic_order": "none", "formation_energy_with_spin_orbit_eV_per_atom": -0.476, "band_gap_with_spin_orbit_eV": 0.0, "states_at_fermi_level_with_spin_orbit_per_eV_per_atom": 0.84, "dimensions_of_bonding": 3, "is_polar": false, "nearest_neighbours_Å": {"Nb–Rh": 2.67, "Rh–Pt": 2.69, "Pt–Pt": 2.72, "Rh–Rh": 2.73}, "neighbours": {"Nb": "5 Rh at 2.67 to 2.82 Å and 7 Pt (3 at 2.75, 2 at 2.77 and 2 at 2.78 Å) [cuboctahedron]", "Rh1": "8 Pt (4 at 2.73 and 4 at 2.78 Å), 2 Nb at 2.77 Å and 2 Rh at 2.87 Å [cuboctahedron]", "Rh2": "5 Rh (2 at 2.73, 2 at 2.74 and 1 at 2.77 Å), 2 Nb at 2.73 and 2.82 Å and 5 Pt (2 at 2.75, 2 at 2.76 and 1 at 2.78 Å) [cuboctahedron]", "Rh3": "2 Nb at 2.67 Å, 6 Pt at 2.69 to 2.83 Å and 4 Rh (2 at 2.73, 1 at 2.77 and 1 at 2.87 Å) [cuboctahedron]", "Pt1": "6 Rh (2 at 2.69 and 4 at 2.75 Å), 2 Pt at 2.72 Å and 4 Nb at 2.77 Å [cuboctahedron]", "Pt2": "5 Rh (2 at 2.73, 1 at 2.76 and 2 at 2.79 Å), 3 Nb (1 at 2.75 and 2 at 2.78 Å) and 4 Pt (1 at 2.75, 1 at 2.77 and 2 at 2.78 Å) [cuboctahedron]", "Pt3": "3 Pt (1 at 2.72, 1 at 2.75 and 1 at 2.77 Å), 2 Nb at 2.75 Å and 7 Rh (2 at 2.76, 3 at 2.78 and 2 at 2.83 Å) [cuboctahedron]"}, "shortest_distances_of_other_pairs_Å": {"Nb–Nb": 3.89}, "lowest_mixture_of_other_formulas": [{"formula": "NbRh4Pt4", "space_group": "I4/mmm", "share_of_atoms": 0.5, "formation_energy_eV_per_atom": -0.368, "structure_is_by_analogy": true}, {"formula": "NbRh2Pt", "space_group": "P4/mmm", "share_of_atoms": 0.333, "formation_energy_eV_per_atom": -0.649, "structure_is_from": "OQMD"}, {"formula": "NbRhPt4", "space_group": "Cmmm", "share_of_atoms": 0.167, "formation_energy_eV_per_atom": -0.533, "structure_is_by_analogy": true}], "energy_above_that_mixture_meV_per_atom": 5}, "structure": {"cell": {"a": 11.652, "b": 3.89, "c": 8.748, "beta": 115.72}, "sites": [["Nb", "4i", 0.0867, 0, 0.7509], ["Rh", "2a", 0, 0, 0], ["Rh", "4i", 0.1674, 0, 0.5003], ["Rh", "4i", 0.2588, 0, 0.2564], ["Pt", "2d", 0, 0.5, 0.5], ["Pt", "4i", 0.3342, 0, 0.9972], ["Pt", "4i", 0.4185, 0, 0.7481]], "relaxed_in": "r²SCAN", "before_relaxation": {"source": "a calculated one from the Alexandria database", "space_group": "C2/m", "cell": {"a": 11.756, "b": 3.928, "c": 8.822, "beta": 115.83}, "sites": [["Nb", "4i", 0.0864, 0, 0.7511], ["Rh", "2a", 0, 0, 0], ["Rh", "4i", 0.1674, 0, 0.5003], ["Rh", "4i", 0.2581, 0, 0.2557], ["Pt", "2d", 0, 0.5, 0.5], ["Pt", "4i", 0.3343, 0, 0.9976], ["Pt", "4i", 0.4185, 0, 0.7483]]}}, "notes_on_the_results": {"notes": ["No lower state came from starting with parallel or opposed spins."]}, "run_times": {"relaxation_and_ground_state": ["The learned potential PET-MAD, first guess at the structure, which DFT may not use (12 atoms): 15 s on 4 vCPUs (AMD EPYC).", "r²SCAN single point, 3 runs (12 atoms): from 12 s (200 k-points, light settings) to 32 s (54 k-points, spin-polarised) on 4 vCPUs (AMD EPYC), summing to 58 s.", "r²SCAN single point, 18 runs: from 8 s (12 atoms, 200 k-points, spin-polarised, light settings) to 24 s (24 atoms, 108 k-points, spin-polarised, light settings) on 16 vCPUs (AMD EPYC), summing to 3.9 min.", "r²SCAN relaxation (12 atoms, 240 k-points, 5 steps): 15 s on 16 vCPUs (AMD EPYC).", "r²SCAN single point with band energies (12 atoms, 240 k-points, bands at 314 k-points): 18 s on 16 vCPUs (AMD EPYC).", "r²SCAN single point with density of states (12 atoms, 108 k-points, 864-point k-mesh for the density of states): 18 s on 16 vCPUs (AMD EPYC).", "r²SCAN+SOC single point with density of states (12 atoms, 108 k-points, 864-point k-mesh for the density of states): 46 s on 16 vCPUs (AMD EPYC).", "Together these used 93 vCPU-minutes."]}}